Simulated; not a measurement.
{"formula": "Sr2Au3Zn4Sn", "space_group": "P-4m2", "property": "orbital make-up of the electronic states", "method": {"name": "r²SCAN, with Löwdin's projections of the states", "program": "our DFT code", "known_error": "In our tests on 61 crystals, our DFT code and VASP agreed within 0.05 eV on a centre and 1 point on a share nine times in ten, but another choice of orbitals often changes a share by 10 to 60% of itself, and typically moves a centre by 0.1 eV, or by 0.3 for an early metal's d and 0.7 for a metal's p."}, "notes": ["Our DFT code projects the states on free atoms' orbitals, made orthogonal by Löwdin's method, and our own script averages over energy, so counts and shares are approximate.", "A shell's centre is the mean energy of the middle 80% of its filled states, over all its element's atoms, and its marks are the means around their 10% and 90% points. Its count includes its share of the bonds, so a formally empty shell has one too.", "In our tests against measurement (in arXiv:1505.05245 and arXiv:2007.11150), r²SCAN put the d states of Zn and Cd 1.6 to 3.2 eV too high.", "Energies are from the Fermi level, and states are counted down to −12 eV, or −17 for Zn 3d, Sn 5s and Sn 5p. A shell may have gaps between its marks, so its centre is a mean and needn't be a level. Weight in a distant band can pull a mark far out, and the centre too.", "Densities of states are of both spins, and are converged to about 5%, except beside narrow peaks and in dips. Those at the Fermi level are averaged over about 0.1 eV, so beside a steep edge they take in its tail.", "The empty d shell of Sr is projected on for the shares, and not for the counts.", "The d shell of Sr is wide enough to take in part of the neighbours' states, so its weight at the Fermi level can be too high.", "These states are calculated without spin–orbit coupling, which would split Au 5d and Sn 5p."], "caution": "Some of these results are doubtful; see the notes after them.", "values": {"filled_shells": {"Au 5d": {"electrons_per_atom": 9.8, "centre_eV": -4.88, "lower_mark_eV": -6.3, "upper_mark_eV": -4.0}, "Zn 3d": {"electrons_per_atom": 10.0, "centre_eV": -7.57, "lower_mark_eV": -7.8, "upper_mark_eV": -6.9}, "Sn 5s": {"electrons_per_atom": 1.7, "centre_eV": -7.47, "lower_mark_eV": -9.7, "upper_mark_eV": -2.6}, "Sn 5p": {"electrons_per_atom": 3.7, "centre_eV": -2.94, "lower_mark_eV": -6.7, "upper_mark_eV": -0.6}}, "states_at_the_fermi_level_per_eV_per_atom": 0.44, "mean_states_per_eV_per_atom_in_ranges_from_the_fermi_level": {"−1.5 to 0 eV": 0.34, "−0.3 to 0 eV": 0.4, "0 to 0.3 eV": 0.47, "0 to 1.5 eV": 0.39}, "shares_at_the_fermi_level_percent": {"Sr 4d": 34, "Sn 5p": 10, "Au 5d": 4, "Sn 5s": 1, "Zn 3d": 1, "the rest": 49}, "states_at_the_fermi_level_per_eV_per_atom_of_its_element": {"Sr 4d": 0.76, "Au 5d": 0.064, "Zn 3d": 0.006, "Sn 5s": 0.04, "Sn 5p": 0.46}}, "structure": {"cell": {"a": 4.422, "c": 11.077}, "sites": [["Sr", "2g", 0, 0.5, 0.2555], ["Au", "1a", 0, 0, 0], ["Au", "2g", 0, 0.5, 0.6268], ["Zn", "1c", 0.5, 0.5, 0.5], ["Zn", "1d", 0, 0, 0.5], ["Zn", "2g", 0, 0.5, 0.858], ["Sn", "1b", 0.5, 0.5, 0]], "relaxed_in": "r²SCAN", "starting_structure": "a calculated one from the Alexandria database"}, "ground_state": {"method": "r²SCAN", "program": "our DFT code", "energy_above_hull_meV_per_atom": 34, "magnetic_order": "none"}, "notes_on_the_results": {"notes": ["Within 1.5 eV of the Fermi level the density of states, per eV and atom and averaged over about 0.1 eV, is highest (0.47) at +0.15 eV. Within 1.5 eV of the Fermi level it is lowest (0.27) at +1.35 eV.", "The rest of the states lies in shells that aren't named, such as most elements' outer s, or in no orbital, as between the atoms. At the Fermi level it is so large that the named shells are a poor description. Most metals' empty p shells aren't projected on, so their neighbours' counts and shares take in part of that weight."]}, "run_times": {"this_property": ["Our DFT code, r²SCAN single point with density of states, 2 runs (10 atoms, 256 k-points, 1,350-point k-mesh for the density of states): 38 to 40 s each on 16 vCPUs (AMD EPYC).", "Of these, the runs added for the analysis of the shells (methods run: r²SCAN) used 11 vCPU-minutes.", "Of these, the runs added for the analysis of the Fermi level (methods run: r²SCAN) used 10 vCPU-minutes.", "A calculation may also rest on runs that weren't added for it."]}}